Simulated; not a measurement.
{"formula": "HfB2", "space_group": "P6/mmm", "property": "electron–phonon coupling and superconductivity", "method": {"name": "Harmonic phonons and their coupling to the electrons by linear response in r²SCAN, without spin–orbit coupling, and then the isotropic Eliashberg equations, with an assumed μ* of 0.13, the conventional value (arXiv:cond-mat/9604124), which we take at the phonons' root mean square energy", "program": "dft", "known_error": "In our tests on 39 superconductors it gave 0.3 to 5.5 times the measured transition temperature, and typically 1.3 times, on 20 its λ was typically 1.5 times the value inferred from experiment, and a few metals that hardly superconduct, or don't, got transitions of up to 12 K."}, "notes": ["The mesh of phonons stands for a supercell 13 Å wide. The electrons' smearing of 0.4 eV, with which the phonons were calculated, can hide a weak charge-density wave. For the sums over the Fermi surface, the phonons and their coupling were interpolated onto a much denser mesh.", "A transition temperature of zero means that none was found down to 0.1 K."], "structure": {"cell": {"a": 3.136, "c": 3.479}, "sites": [["Hf", "1a", 0, 0, 0], ["B", "2d", "1/3", "2/3", 0.5]], "relaxed_in": "r²SCAN", "starting_structure": "a measured one from the Crystallography Open Database"}, "values": {"electron_phonon_coupling_lambda": 0.14, "lambda_by_the_element_that_moves": {"Hf": 0.07, "B": 0.07}, "three_lowest_branches_share_of_lambda_percent": 51, "most_strongly_coupled_share_of_the_zone_that_gives_half_of_lambda_percent": 31, "superconducting_temperature_K": 0.0, "superconducting_temperature_at_other_mu_star_K": {"0.10": 0, "0.16": 0}, "superconducting_temperature_anisotropic_K": 0.0, "sommerfeld_coefficient_with_phonon_enhancement_mJ_per_K2_per_mol_of_formula_units": 0.68, "states_of_both_spins_at_fermi_level_per_eV_per_atom": 0.08, "plasma_energy_eV": 4.8, "root_mean_square_fermi_speed_1e6_m_per_s": 1.02, "coupling_weighted_logarithmic_mean_phonon_energy_meV": 39, "coupling_weighted_root_mean_square_phonon_energy_meV": 56, "lambda_times_mean_square_phonon_energy_meV2": 440, "phonon_energy_below_which_half_of_lambda_lies_meV": 25, "highest_phonon_energy_meV": 100}, "measured": ["Measured: Sommerfeld coefficient 0.333 mJ/(K²·mol of atoms)."], "ground_state": {"method": "r²SCAN", "program": "dft", "energy_above_hull_meV_per_atom": 0, "magnetic_order": "none"}, "notes_on_the_results": {"notes": ["With an eighth of the points on the mesh for the Fermi surface, λ comes out 14% lower. That is usually mostly the coarser mesh's own error, and no error bar. The full mesh's density of states is within 3% of the converged one. The phonons' own mesh wasn't refined."]}, "run_times": {"this_property": ["r²SCAN single point (3 atoms, 448 k-points): 5 s on 4 vCPUs (AMD EPYC).", "r²SCAN relaxation, 2 runs (3 atoms): 8 s (1,584 k-points, 5 steps) and 12 s (8,379 k-points, 4 steps) on 4 vCPUs (AMD EPYC).", "r²SCAN DFPT electron–phonon coupling with its ground state, Boltzmann resistivity and Eliashberg equations (3 atoms, 12×12×12 k-mesh, 4×4×4 q-mesh, 32×32×32 fine k- and q-mesh): 20 min on 16 vCPUs (AMD EPYC).", "Together these used 5.5 vCPU-hours."]}}